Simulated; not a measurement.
{"formula": "CsNd2CuSe4", "space_group": "Cmcm", "property": "orbital make-up of the electronic states", "method": {"name": "r²SCAN+rVV10, with Löwdin's projections of the states", "program": "our DFT code", "known_error": "In our tests on 61 crystals, our DFT code and VASP agreed within 0.05 eV on a centre and 1 point on a share nine times in ten, but another choice of orbitals often changes a share by 10 to 60% of itself, and typically moves a centre by 0.1 eV, or by 0.3 for an early metal's d and 0.7 for a metal's p."}, "notes": ["Our DFT code projects the states on free atoms' orbitals, made orthogonal by Löwdin's method, and our own script averages over energy, so counts and shares are approximate.", "A shell's centre is the mean energy of the middle 80% of its filled states, over all its element's atoms, and its marks are the means around their 10% and 90% points. Its count includes its share of the bonds, so a formally empty shell has one too.", "Energies are from the valence-band top, and states are counted down to −12 eV, or −17 for Cs 5p, Nd 5d and Se 4p. A shell may have gaps between its marks, so its centre is a mean and needn't be a level. Weight in a distant band can pull a mark far out, and the centre too.", "The shares of the highest filled and the lowest empty state are means over any states that are degenerate with them. Those within 0.3 eV can differ, since a flatter band nearby can outweigh that state.", "The rest of the states lies in shells that aren't named, such as most elements' outer s, or in no orbital, as between the atoms. Most metals' empty p shells aren't projected on, so their neighbours' counts and shares take in part of that weight.", "The empty d shell of Cs isn't projected on, so the other atoms' shares take in part of that weight.", "The d shell of Nd is wide enough to take in part of the neighbours' states, so its weight in the filled states can be too high.", "These states are calculated without spin–orbit coupling, which would split Cs 5p and Se 4p.", "The remaining notes are on the crystal's structure and ground state.", "Nd is calculated as trivalent, with its 4f electrons held in the core, so their moment and levels are left out. Its PAW file is pslibrary's, regenerated with an added f projector that was set by agreement with VASP.", "r²SCAN+rVV10 puts Cu's and Ag's filled d levels too high, so such a compound's gap is typically 0.6 to 1.1 eV too narrow, and can close."], "structure": {"cell": {"a": 4.233, "b": 14.82, "c": 14.625}, "sites": [["Cs", "4c", 0, 0.1054, 0.25], ["Nd", "8f", 0, 0.3653, 0.061], ["Cu", "4c", 0, 0.8346, 0.25], ["Se", "4a", 0, 0, 0], ["Se", "4c", 0, 0.4218, 0.25], ["Se", "8f", 0, 0.2603, 0.6118]], "relaxed_in": "r²SCAN+rVV10", "starting_structure": "a calculated one from the Materials Project"}, "values": {"filled_shells": {"Cs 5p": {"electrons_per_atom": 6.0, "centre_eV": -8.21, "lower_mark_eV": -8.5, "upper_mark_eV": -7.6}, "Nd 5d": {"electrons_per_atom": 1.9, "centre_eV": null, "lower_mark_eV": null, "upper_mark_eV": -1.3}, "Cu 3d": {"electrons_per_atom": 9.8, "centre_eV": -1.68, "lower_mark_eV": -3.1, "upper_mark_eV": -0.6}, "Se 4p": {"electrons_per_atom": 4.8, "centre_eV": -2.56, "lower_mark_eV": -3.9, "upper_mark_eV": -0.9}}, "shares_within_0.3_eV_of_the_valence_band_top_percent": {"Se 4p": 52, "Cu 3d": 41, "Nd 5d": 3, "the rest": 4}, "shares_within_0.3_eV_of_the_conduction_band_bottom_percent": {"Nd 5d": 78, "Se 4p": 12, "Cu 3d": 1, "the rest": 9}, "shares_of_the_highest_filled_state_percent": {"Se 4p": 55, "Cu 3d": 40, "Nd 5d": 3, "the rest": 2}, "shares_of_the_lowest_empty_state_percent": {"Nd 5d": 77, "Se 4p": 10, "Cu 3d": 3, "the rest": 10}}, "ground_state": {"method": "r²SCAN+rVV10", "program": "our DFT code", "energy_above_hull_meV_per_atom": 0, "magnetic_order_without_4f_moments": "none"}, "notes_on_the_results": {"notes": ["Part of Nd 5d lies far down, among the s bands, which pull its lower mark down to −10.6 eV, and can pull its centre too, which comes out at −3.32 eV, so neither is given as a value.", "The highest energy at which Cs 5p holds most of the states is −7.90 eV, and the next band begins 3.05 eV above that."]}, "run_times": {"this_property": ["Our DFT code, r²SCAN+rVV10 single point with density of states (16 atoms, 147 k-points, 784-point k-mesh for the density of states): 89 s on 16 vCPUs (AMD EPYC)."]}}